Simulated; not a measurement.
{"formula": "Mg2PtZn", "space_group": "Cmcm", "property": "electric field gradients and quadrupole couplings", "method": {"name": "r²SCAN", "program": "dft", "known_error": "These runs use's own PAW data, which differ from the ground state's."}, "notes": ["The gradients are for atoms at rest. Vzz is the tensor's principal value of largest size. A coupling is the size of eQVzz/h, for the isotope's tabulated quadrupole moment Q (Stone, IAEA, INDC(NDS)-0833, 2021).", "Spin–orbit coupling is left out, which can move the gradients at and beside Pt. In our tests it moved some heavy elements' by next to nothing, and Bi's in Bi₂Se₃ by over half.", "We haven't compared a gradient at Pt with measurement, so the known error doesn't cover it."], "caution": "Some of these results are doubtful; see the notes after them.", "values": {"sites": {"Mg": {"Vzz_1e21_V_per_m2": -1.77, "asymmetry": 0.98, "isotope": "25Mg", "quadrupole_coupling_size_MHz": 8.52, "highest_NQR_line_MHz": 2.26}, "Pt": {"Vzz_1e21_V_per_m2": -4.57, "asymmetry": 0.35, "Vzz_axis": "along b"}, "Zn": {"Vzz_1e21_V_per_m2": -10.7, "asymmetry": 0.55, "isotope": "67Zn", "quadrupole_coupling_size_MHz": 31.5, "highest_NQR_line_MHz": 8.96}}}, "structure": {"cell": {"a": 8.077, "b": 6.776, "c": 4.951}, "sites": [["Mg", "8g", 0.1827, 0.3463, 0.25], ["Pt", "4c", 0, 0.6752, 0.25], ["Zn", "4a", 0, 0, 0]], "relaxed_in": "r²SCAN", "starting_structure": "a guess, made by putting other elements into another crystal's structure, and relaxing or resizing it with learned potentials"}, "ground_state": {"method": "r²SCAN", "program": "dft", "energy_above_hull_meV_per_atom": 0, "magnetic_order": "none"}, "notes_on_the_results": {"notes": ["By Löwdin's projections in the DFT code, Pt's d orbitals hold 9.46 electrons, and dxy + dx²−y² − (dxz + dyz)/2 − dz² is +0.05, with z along the axis of Vzz. These counts move charge from anions to cations, so they compare only between sites with like neighbours, and to about 0.03 electron. A positive imbalance makes Vzz more positive, but uneven p orbitals, which aren't counted, often outweigh it.", "The gradient at Pt is what is left of large parts that cancel.", "At Mg and Zn, a coarser mesh of k-points may change the gradient by up to a quarter, or by 0.04 × 10²¹ V/m² where it is small.", "Where the asymmetry is near 1, Vzz's sign and axis say little."]}, "run_times": {"this_property": ["r²SCAN single point with electric field gradients (8 atoms, 2,880 k-points): 2.6 min on 4 vCPUs (Intel Xeon).", "r²SCAN single point with electric field gradients on a coarser k-mesh as a check (8 atoms, 1,408 k-points): 29 s on 4 vCPUs (Intel Xeon).", "r²SCAN single point (8 atoms, 600 k-points): 23 s on 4 vCPUs (AMD EPYC).", "Together these used 14 vCPU-minutes."]}}